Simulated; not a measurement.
{"series": "added O (3 for each (1×1) cell), on H-ended (100) faces of the class: group IV", "what_changes": "the material, and with it the slab's cell and thickness", "about": "These values are gathered from the members' own records, and the series may have further members that aren't given here. A pair of members is compared in the methods that have both. The methods disagree on it if two put it in opposite orders, each by more than any stated margin, and it's otherwise too close to tell if one is within that margin. Signs are counted likewise. A percentage is null where the mean size is within the margin. Agreement between methods doesn't show that they're right.", "quantities": [{"quantity": "the mean energy of 1/2 O₂(g) → O(surface), in eV", "methods_and_checks": ["r²SCAN+rVV10, on the lowest structures that a search on learned potentials and DFT's relaxations found. A mean or a change counts from the starting surface. RPBE, rev-vdW-DF2 and HSE06 are single points on the r²SCAN+rVV10 structures and lattice, and of those only rev-vdW-DF2 has dispersion. The cell keeps the untreated lattice, so a modified layer can be strained. Energies have no zero-point, thermal or spin–orbit terms, and none is a barrier. Against measurements, r²SCAN+rVV10 overbound atoms on metals by a mean 12% of their bonds (28% for halogens), where RPBE erred by 5%, and its shifts of levels were off by 38%. Both missed our marks. No binding energy was checked on a semiconductor."], "members": [{"member": "Ge(100)-(2×1), with one H on each dimer atom, at 18.8 per nm²", "note": "Back bonds broken in the cell: 18. Added atoms that lie beneath a neighbour: 6. Atoms other than H, N, O, S and halogens that lie over 1.2 Å from the starting places that they best match: 8 Ge (up to 3.0 Å; 6 lifted by over 1.5 Å, and at most 1.7). With so many moved, another matching of the atoms could give far fewer broken and new bonds. New bonds among the surface's own atoms: 2 Ge–Ge.", "r²SCAN+rVV10": -2.7, "RPBE": -2.28, "rev-vdW-DF2": -2.57, "HSE06": -2.58}, {"member": "Si₀.₅Ge₀.₅(100)-(2×1), with one H on each dimer atom, at 19.6 per nm²", "note": "Back bonds broken in the cell: 25. Added atoms that lie beneath a neighbour: 10. Atoms other than H, N, O, S and halogens that lie over 1.2 Å from the starting places that they best match: 5 Ge (up to 3.6 Å; 1 lifted by over 1.5 Å, and at most 1.6) and 6 Si (up to 3.7 Å; 4 lifted by over 1.5 Å, and at most 2.4). With so many moved, another matching of the atoms could give far fewer broken and new bonds. New bonds among the surface's own atoms: 2 Ge–Si and 2 Ge–Ge.", "r²SCAN+rVV10": -3.87, "RPBE": -3.3, "rev-vdW-DF2": -3.72, "HSE06": -3.69}], "agreement": {"margin": 0.03, "all methods": {"on_each_member's_sign": {"agree": 2, "disagree": 0}, "on_each_pair's_order": {"agree": 1, "disagree": 0}}, "RPBE against r²SCAN+rVV10": {"on_each_member's_sign": {"agree": 2, "disagree": 0}, "on_each_pair's_order": {"agree": 1, "disagree": 0}, "mean_difference": 0.495, "mean_absolute_difference_as_percent_of_the_mean_size": 15.1, "mean_absolute_difference_in_changes_between_members_as_percent_of_their_mean_size": 12.8}, "rev-vdW-DF2 against r²SCAN+rVV10": {"on_each_member's_sign": {"agree": 2, "disagree": 0}, "on_each_pair's_order": {"agree": 1, "disagree": 0}, "mean_difference": 0.14, "mean_absolute_difference_as_percent_of_the_mean_size": 4.3, "mean_absolute_difference_in_changes_between_members_as_percent_of_their_mean_size": 1.7}, "HSE06 against r²SCAN+rVV10": {"on_each_member's_sign": {"agree": 2, "disagree": 0}, "on_each_pair's_order": {"agree": 1, "disagree": 0}, "mean_difference": 0.15, "mean_absolute_difference_as_percent_of_the_mean_size": 4.6, "mean_absolute_difference_in_changes_between_members_as_percent_of_their_mean_size": 5.1}}}, {"quantity": "the rise of the vacuum level over the slab's inside, in eV", "methods_and_checks": ["r²SCAN+rVV10, on the lowest structures that a search on learned potentials and DFT's relaxations found. A mean or a change counts from the starting surface. RPBE, rev-vdW-DF2 and HSE06 are single points on the r²SCAN+rVV10 structures and lattice, and of those only rev-vdW-DF2 has dispersion. The cell keeps the untreated lattice, so a modified layer can be strained. Energies have no zero-point, thermal or spin–orbit terms, and none is a barrier. Against measurements, r²SCAN+rVV10 overbound atoms on metals by a mean 12% of their bonds (28% for halogens), where RPBE erred by 5%, and its shifts of levels were off by 38%. Both missed our marks. No binding energy was checked on a semiconductor. A rebuilt layer's shift of levels depends on the structure that its search ended in, which all the methods share. In 76 such layers a second search moved it by a mean 22% (0.24 eV) in r²SCAN+rVV10, and by up to 2 eV, with a change of sign. It moved 78 plain overlayers' shifts by a mean 4%, and seven of those by 0.05 to 0.5 eV."], "members": [{"member": "Ge(100)-(2×1), with one H on each dimer atom, at 18.8 per nm²", "r²SCAN+rVV10": 1.69, "RPBE": 1.54, "rev-vdW-DF2": 1.64, "HSE06": 1.81}, {"member": "Si₀.₅Ge₀.₅(100)-(2×1), with one H on each dimer atom, at 19.6 per nm²", "r²SCAN+rVV10": 0.42, "RPBE": 0.31, "rev-vdW-DF2": 0.35, "HSE06": 0.48}], "agreement": {"margin": 0.03, "all methods": {"on_each_member's_sign": {"agree": 2, "disagree": 0}, "on_each_pair's_order": {"agree": 1, "disagree": 0}}, "RPBE against r²SCAN+rVV10": {"on_each_member's_sign": {"agree": 2, "disagree": 0}, "on_each_pair's_order": {"agree": 1, "disagree": 0}, "mean_difference": -0.13, "mean_absolute_difference_as_percent_of_the_mean_size": 12.3, "mean_absolute_difference_in_changes_between_members_as_percent_of_their_mean_size": 3.1}, "rev-vdW-DF2 against r²SCAN+rVV10": {"on_each_member's_sign": {"agree": 2, "disagree": 0}, "on_each_pair's_order": {"agree": 1, "disagree": 0}, "mean_difference": -0.06, "mean_absolute_difference_as_percent_of_the_mean_size": 5.7, "mean_absolute_difference_in_changes_between_members_as_percent_of_their_mean_size": 1.6}, "HSE06 against r²SCAN+rVV10": {"on_each_member's_sign": {"agree": 2, "disagree": 0}, "on_each_pair's_order": {"agree": 1, "disagree": 0}, "mean_difference": 0.09, "mean_absolute_difference_as_percent_of_the_mean_size": 8.5, "mean_absolute_difference_in_changes_between_members_as_percent_of_their_mean_size": 4.7}}}]}